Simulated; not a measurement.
{"formula": "GePN3", "space_group": "P2_1", "property": "elastic stiffness", "method": {"name": "r²SCAN, from the stresses under strains of about 1% with the atoms relaxed, at 0 K", "program": "dft", "known_error": "In our tests of r²SCAN on semiconductors and insulators without moments, the bulk modulus was typically 6% from the measured one (167 crystals), and the shear modulus 4%, mostly too high (57)."}, "notes": ["The constants are the independent ones, in Voigt's notation, with x along a and y in the plane of a and b.", "The first three moduli are a polycrystal's, as Hill's means of Reuss's and Voigt's bounds, and they give the sound speeds and the Debye temperature. The hydrostatic bulk modulus is a single crystal's, in the limit of zero pressure. The minimum conductivity is Cahill's estimate of what vibrations alone would carry in the same solid fully disordered, at high temperature, and isn't the crystal's.", "An elastically stable crystal can still have unstable vibrations.", "The remaining notes are on the crystal's structure and ground state.", "The gap in r²SCAN is typically 20 to 30% too narrow, by our tests."], "structure": {"cell": {"a": 5.356, "b": 4.762, "c": 5.384, "beta": 119.51}, "sites": [["Ge", "2a", 0.1813, 0, 0.1927], ["P", "2a", 0.4927, 0.511, 0.1578], ["N", "2a", 0.1746, 0.633, 0.0823], ["N", "2a", 0.2664, 0.0923, 0.5392], ["N", "2a", 0.4295, 0.1683, 0.0763]], "relaxed_in": "r²SCAN", "starting_structure": "a calculated one, made by putting other elements into a structure from the Materials Project or the Crystallography Open Database and relaxing it with the learned potential PET-OMat"}, "values": {"bulk_modulus_GPa": 121, "shear_modulus_GPa": 94.5, "young_modulus_GPa": 225, "poisson_ratio": 0.19, "elastically_stable": true, "elastic_constants_GPa": {"C11": 198, "C12": 26.1, "C13": 61.0, "C22": 320, "C23": 54.8, "C33": 317, "C44": 65.2, "C55": 71.1, "C66": 130, "C15": 7.6, "C25": -4.1, "C35": -4.5, "C46": -5.9}, "density_g_per_cm3": 4.05, "hydrostatic_bulk_modulus_GPa": 117, "bulk_modulus_bounds_GPa": [117, 124], "shear_modulus_bounds_GPa": [89.6, 99.5], "universal_anisotropy_index": 0.61, "bulk_over_shear_modulus": 1.28, "young_moduli_along_x_y_z_GPa": [185, 309, 291], "linear_compressibilities_along_x_y_z_per_TPa": [4.13, 2.45, 1.93], "longitudinal_sound_speed_km_per_s": 7.81, "transverse_sound_speed_km_per_s": 4.83, "mean_sound_speed_km_per_s": 5.33, "debye_temperature_K": 694, "minimum_lattice_thermal_conductivity_W_per_m_K": 1.9}, "ground_state": {"method": "r²SCAN", "program": "dft", "energy_above_hull_meV_per_atom": 24, "magnetic_order": "none"}, "run_times": {"this_property": ["r²SCAN relaxation in a fixed cell for the elastic constants, 9 runs (10 atoms, 144 k-points): from 12 s (2 steps) to 92 s (5 steps) on 4 vCPUs, summing to 8.0 min."]}}